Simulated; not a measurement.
{"formula": "KAgHfTe2Se", "space_group": "P2_1/m", "property": "point defect", "of": {"defect": "Al on Hf's site"}, "method": {"name": "r²SCAN+rVV10 supercell at one k-point, searched from several starting structures in PBEsol, corrected for its size, and set against HSE06's band edges", "program": "VASP 6.6.1, with our DFT code for the band edges and the permittivity, and pydefect 0.10.1 for the correction", "known_error": "Twenty-four acceptors' levels were 0.26 eV from measured ones on average, and mostly too deep; formation energies were 0.5 eV off for Schottky and Frenkel pairs, nearly all in halides, and a like calculation of neutral oxygen vacancies was 0.8 eV off."}, "notes": ["Charges from +1 to −1 were calculated, in a supercell of 48 atoms whose images lie 10.9 Å apart. There, at one mean-value k-point, away from Γ, VASP relaxed eight defect structures with PBEsol, and then, with r²SCAN+rVV10, the best at each charge that the defect held. A relaxation stops, often at its first step in the second functional, once it is predicted to gain under 4 meV more in the first or 8 meV in the second, and that gain is counted. One that runs out of steps may have up to 50 meV left. The size correction (after Kumagai and Oba) uses a static permittivity of 9 to 25 by axis, from our DFT code's perturbation theory with r²SCAN. That functional gives this crystal a direct gap of only 0.35 eV, so the permittivity is a rough one, from a coarse k-mesh that avoids the points of high symmetry.", "Only the nearest neighbours are listed, so longer bonds may be left out.", "The remaining notes are on the crystal's structure and ground state.", "r²SCAN+rVV10 puts Cu's and Ag's filled d levels too high, so such a compound's gap is typically 0.6 to 1.1 eV too narrow, and can close."], "caution": "Some of these results are doubtful; see the notes after them.", "values": {"host_band_gap_eV": 0.62, "stable_charges": [0, -1], "transition_levels": [{"charges": "0/-1", "above_valence_band_eV": 0.03, "below_conduction_band_eV": 0.59, "kind": "shallow acceptor"}], "formation_energy_with_fermi_level_at_valence_band_top_eV": {"0": 0.83, "-1": 0.86}, "formation_energy_with_fermi_level_in_mid_gap_eV": 0.55, "growth_for_these_energies": {"favours_the_defect": "most", "chemical_potentials_from_elements_at_0_K_eV": {"Al": -1.53, "Hf": -3.08}, "in_equilibrium_with": ["elemental Te", "solid HfSe₂ from the Materials Project", "solid K₄Ag₁₈Te₁₁ from the Materials Project", "solid KAlSe₂ from the Materials Project", "solid KAlTe₂ from the Materials Project"]}}, "structure": {"cell": {"a": 8.557, "b": 4.096, "c": 10.297, "beta": 109.94}, "sites": [["K", "2e", 0.2404, 0.25, 0.2254], ["Ag", "2e", 0.4261, 0.25, 0.8989], ["Hf", "2e", 0.8219, 0.25, 0.3454], ["Te", "2e", 0.4067, 0.25, 0.6268], ["Te", "2e", 0.7803, 0.25, 0.0597], ["Se", "2e", 0.9594, 0.25, 0.627]], "relaxed_in": "r²SCAN+rVV10", "starting_structure": "a calculated one from the Open Quantum Materials Database"}, "ground_state": {"method": "r²SCAN+rVV10", "program": "our DFT code", "energy_above_hull_meV_per_atom": 0, "magnetic_order": "none"}, "notes_on_the_results": {"notes": ["Aligned by the mean electrostatic potential, HSE06's valence-band top lies 0.20 eV below r²SCAN+rVV10's, and its conduction-band bottom 0.16 eV above r²SCAN+rVV10's, whose gap is 0.27 eV with the supercell's settings. These values leave out spin–orbit coupling, which narrows the ground state's gap by 0.04 eV. Unless it is said below, a deep level stays put while those edges move, so its depth changes by that edge's shift.", "The level (0/−1) is shallow: no deeper state of its hole was found by a search that began in PBEsol, and a hydrogen-like model with a calculated band mass of 0.44 free-electron masses binds it by roughly 0.028 eV.", "At a charge of −1, it has 3 Se at 2.54 to 2.73 Å and 3 Te at 2.76 to 2.85 Å, where Hf had 3 Se at 2.73 Å and 3 Te at 2.84 to 2.91 Å.", "With the Fermi level at the valence-band top, the formation energy is 1.64 eV at a charge of +1. By these runs that charge is never stable, and in a larger cell the defect may not keep it."]}, "run_times": {"this_property": ["Our DFT code, r²SCAN single point, 2 runs (12 atoms): 18 s (32 k-points) and 43 s (120 k-points) on 4 vCPUs (Intel Xeon).", "Our DFT code, r²SCAN single point with band energies, 2 runs (12 atoms, 72 k-points): 15 s (bands at 120 k-points) and 21 s (bands at 37 k-points) on 16 vCPUs.", "Our DFT code, r²SCAN single point with band energies (12 atoms, 70 k-points, bands at 4 k-points): 27 s on 4 vCPUs (Intel Xeon).", "Our DFT code, HSE06 single point with band energies, 2 runs (12 atoms, 48 k-points): 6.0 min (bands at 3 k-points) and 6.5 min (bands at 5 k-points) on 16 vCPUs (Intel Xeon).", "Our DFT code, HSE06 single point (12 atoms, 48 k-points): 2.9 min on 16 vCPUs (Intel Xeon).", "Our DFT code, r²SCAN DFPT permittivity and Born charges with their ground state (12 atoms, 30 k-points): 5.8 min on 16 vCPUs (Intel Xeon).", "Our DFT code, r²SCAN DFPT Γ-point phonons with their ground state (12 atoms, 30 k-points): 23 min on 16 vCPUs (Intel Xeon).", "pydefect, finite-size charge corrections, 12 runs: 2 to 3 s each on 4 vCPUs, summing to 29 s.", "Its runs, timed or not, include those on the perfect crystal, and any on an element, but not those behind its hull of competing phases."]}}